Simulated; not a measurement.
{"formula": "Cu2ZnSnS4", "space_group": "I-4", "property": "relaxed structure and formation energy", "method": {"name": "r²SCAN", "program": "dft", "known_error": "On compounds other than oxides and halides in our tests, it missed measured formation enthalpies by 0.06 eV per atom and volumes by 1.6% on average. Its competing phases and elements may have used one too. Put on one zero, their energies agreed within 0.13 meV per atom in nine of ten, but about one magnetic run in fifty ended in another state."}, "notes": ["A learned potential took the relaxation's first steps, and DFT finished it. No distortion of lower symmetry was looked for, except any that an order of spins or orbitals brings, so the crystal may be unstable against one.", "The values with spin–orbit coupling rest on a further run, with no atom moved. All the others leave it out.", "The hull is built from a list of measured and predicted phases of these elements, in the same method. Most of those were relaxed by a learned potential and then loosely by DFT, which in a few left the potential's cell as it was.", "In our tests the cohesive energies of 22 transition metals missed by 0.4 eV per atom on average, and a compound carries its elements' errors in proportion.", "A label such as Cu1 counts that element's sites, in the structure's order.", "The formation energy is relative to fcc Cu, hcp Zn, grey Sn and orthorhombic S₈.", "r²SCAN puts Cu's and Ag's filled d levels too high, so such a compound's gap is typically 0.6 to 1.1 eV too narrow, and can close."], "caution": "Some of these results are doubtful; see the notes after them.", "values": {"formation_energy_eV_per_atom": -0.574, "energy_above_hull_meV_per_atom": 2, "cohesive_energy_eV_per_atom": 3.62, "band_gap_eV": 0.48, "gap_is_direct": true, "least_direct_gap_eV": 0.48, "density_g_per_cm3": 4.6, "volume_Å3_per_atom": 19.83, "magnetic_order": "none", "formation_energy_with_spin_orbit_eV_per_atom": -0.572, "band_gap_with_spin_orbit_eV": 0.47, "least_direct_gap_with_spin_orbit_eV": 0.47, "dimensions_of_bonding": 3, "is_polar": false, "nearest_neighbours_Å": {"Cu–S": 2.3, "Zn–S": 2.34, "Sn–S": 2.44}, "neighbours": {"Cu1": "4 S at 2.30 Å [CuS₄ tetrahedron]", "Cu2": "4 S at 2.30 Å [CuS₄ tetrahedron, angles 105 to 112°]", "Zn": "4 S at 2.34 Å [ZnS₄ tetrahedron]", "Sn": "4 S at 2.44 Å [SnS₄ tetrahedron]", "S": "2 Cu at 2.30 Å, 1 Zn at 2.34 Å and 1 Sn at 2.44 Å"}, "shortest_distances_of_other_pairs_Å": {"Cu–Cu": 3.83, "Cu–Zn": 3.83, "Cu–Sn": 3.83, "Zn–Sn": 3.83}, "lowest_mixture_of_other_formulas": [{"formula": "Cu3SnS4", "space_group": "I-42m", "share_of_atoms": 0.667, "formation_energy_eV_per_atom": -0.435, "structure_is_from": "Alexandria"}, {"formula": "ZnS", "space_group": "F-43m", "share_of_atoms": 0.25, "formation_energy_eV_per_atom": -0.982, "structure_is_from": "the Materials Project"}, {"formula": "SnS", "space_group": "Pnma", "share_of_atoms": 0.083, "formation_energy_eV_per_atom": -0.488, "structure_is_from": "the Materials Project"}], "energy_above_that_mixture_meV_per_atom": 2}, "measured": ["Measured at 293 K: a = 5.434 Å and c = 10.850 Å (Choubrac et al., Inorganic Chemistry, 2012; COD 4328658). The relaxed volume is 1.0% smaller. In the measured cell, the relaxed fractional coordinates put every atom within 0.05 Å of its measured place.", "The measured enthalpy of formation is −0.606 eV per atom, at 298 K, by reaction calorimetry from simple sulphides, taken here to be of the form with space group I-4 (Stolyarova et al., 2019).", "The measured Debye temperature is 294 K, from the low-temperature heat capacity, on a polycrystal (Bourgès et al., 2024).", "The measured heat capacity is 23.75 J/(K·mol of atoms), at room temperature, by relaxation calorimetry (Bourgès et al., 2024).", "The measured thermal conductivity of the lattice is 5.1 W/(m K), at room temperature, by the 3-omega method, on a single crystal (Handwerg et al., Materials Research Express, 2020).", "The measured highest Raman-active phonon that isn't an LO mode is 352 cm⁻¹, by polarised Raman scattering, on a single crystal (Guc et al., Scientific Reports, 2016).", "The measured temperature of disordering is about 530 K, for the disordering of Cu and Zn, from the Seebeck coefficient, on a polycrystal (Isotta et al., Nanomaterials, 2019).", "A measured enthalpy of formation is usually for about 298 K, and from the elements in their standard states. It includes zero-point motion and the heat that the compound and its elements take up from 0 K, which a calculated formation energy leaves out.", "A measured gap includes the effects of vibrations and of spin–orbit coupling, which usually narrow it, and an optical one is lower again by the exciton's binding. Where the gap is indirect, a value that isn't said to be direct or indirect may be the lowest direct gap.", "Measured: density 4.404 g/cm³ (single crystal).", "Measured: density 4.547 g/cm³ (kesterite, powder, X-ray density, X-ray diffraction).", "Measured: density 4.49 g/cm³ (tetragonal, directly measured density).", "Measured: formation enthalpy -0.606 eV per atom (at 298 K, by reaction calorimetry from simple sulphides).", "Measured: formation enthalpy -468 kJ/mol (at 298 K, by reaction calorimetry from simple sulphides).", "Measured: formation enthalpy -467.6 kJ/mol.", "Measured: volume 20.02 Å³/atom (293 K, diffraction)."], "structure": {"cell": {"a": 5.414, "c": 10.823}, "sites": [["Cu", "2a", 0, 0, 0], ["Cu", "2c", 0, 0.5, 0.25], ["Zn", "2b", 0, 0, 0.5], ["Sn", "2d", 0, 0.5, 0.75], ["S", "8g", 0.2422, 0.2642, 0.3791]], "relaxed_in": "r²SCAN", "before_relaxation": {"source": "a measured one from the Crystallography Open Database", "space_group": "I-4", "cell": {"a": 5.434, "c": 10.85}, "sites": [["Cu", "2a", 0, 0, 0], ["Cu", "2c", 0, 0.5, 0.25], ["Zn", "2b", 0, 0, 0.5], ["Sn", "2d", 0, 0.5, 0.75], ["S", "8g", 0.2434, 0.2562, 0.3782]]}}, "notes_on_the_results": {"notes": ["With a gap as narrow as this crystal's, r²SCAN can put the wrong valley lowest, as it does in Ge.", "Through its 4 S, each Cu shares corners with 4 Cu (Cu–S–Cu 113°), 4 Zn and 4 Sn. Through its 4 S, Zn shares corners with 8 Cu and 4 Sn. Through its 4 S, Sn shares corners with 8 Cu and 4 Zn.", "Another structure of this formula, one from the Materials Project in space group I-42m, lies 3 meV per atom above the crystal, which counts as a tie, and has nearly the same volume.", "The relaxed crystal is itself among the listed phases, one from the Materials Project, and the Materials Project or the COD lists a sample in its space group.", "No moments survive from a start with parallel spins.", "The band gap is direct, at Γ."]}, "run_times": {"relaxation_and_ground_state": ["r²SCAN single point, 4 runs (8 atoms): from 7 s (75 k-points, spin-polarised) to 12 s (245 k-points) on 4 vCPUs, summing to 35 s.", "r²SCAN relaxation (8 atoms, 128 k-points, 4 steps): 16 s on 4 vCPUs (Intel Xeon Platinum 8488C).", "r²SCAN single point with band energies, 2 runs (8 atoms, 128 k-points): 10 s (bands at 3 k-points) and 25 s (bands at 126 k-points) on 4 vCPUs (AMD EPYC).", "r²SCAN+SOC single point with band energies (8 atoms, 75 k-points, bands at 8 k-points): 20 s on 4 vCPUs (AMD EPYC).", "Together these used 7.1 vCPU-minutes."]}}